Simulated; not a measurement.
{"formula": "CaSn(SO4)3", "space_group": "R3c", "property": "second-order optical susceptibility", "method": {"name": "r²SCAN perturbation theory to third order, for the electrons at low frequency with the ions held", "program": "The DFT code, with our own scripts for the figures over directions", "known_error": "In our tests on 17 crystals with gaps over 1.5 eV in r²SCAN, a main entry was typically 15% from the one measured with infrared light and at worst 3 times it, in NaNO₂, and small entries were far rougher."}, "notes": ["The response has local fields but no excitons, and keeps r²SCAN's own gap, which is about 3.5 eV on its k-mesh, though a mesh can miss the band edges.", "d is half of χ⁽²⁾, in Voigt's notation with x along a and z along c. Symmetry, and Kleinman's at low frequency, gives the entries that aren't listed, and all change sign in the inverted crystal.", "A powder's d is Kurtz and Perry's root mean square over orientations, which ignores phase matching. The largest d is a size, without its sign.", "Miller's ratio is the powder's d over the cube of the mean linear susceptibility.", "Where a cation has a lone pair, as Pb, Bi and Sn can, r²SCAN can greatly overstate the polar distortion, as it did in PbTiO₃ and Sn₂P₂S₆.", "The values leave out spin–orbit coupling.", "The remaining notes are on the crystal's structure and ground state.", "The gap in r²SCAN is typically 20 to 30% too narrow, by our tests."], "caution": "The crystal's structure or ground state is in some doubt; see the notes after the results.", "structure": {"cell": {"a": 8.771, "c": 23.347}, "sites": [["Ca", "6a", 0, 0, -0.0019], ["Sn", "6a", 0, 0, 0.2083], ["S", "18b", 0.0803, 0.3644, 0.2786], ["O", "18b", 0.101, 0.2096, 0.2628], ["O", "18b", 0.0703, 0.4294, 0.6322], ["O", "18b", 0.1308, 0.4866, 0.2315], ["O", "18b", 0.2111, 0.4408, 0.3277]], "relaxed_in": "r²SCAN", "starting_structure": "a calculated one from the Materials Project"}, "values": {"powder_d_pm_per_V": 0.53, "largest_d_with_pump_and_harmonic_polarised_alike_pm_per_V": 1.0, "light_polarised_for_that_d": "along c", "d_pm_per_V": {"d33": 1.0, "d22": 0.23, "d31": 0.17}, "refractive_indices_for_light_polarised": {"across c": 1.547, "along c": 1.548}, "miller_ratio_pm_per_V": 0.194}, "ground_state": {"method": "r²SCAN", "program": "dft", "energy_above_hull_meV_per_atom": 0, "magnetic_order": "none"}, "notes_on_the_results": {"notes": ["The remaining notes are on the crystal's structure and ground state.", "The crystal's relaxation moved far from the starting structure."]}, "run_times": {"this_property": ["r²SCAN DFPT Raman tensors and χ⁽²⁾ with their ground state (34 atoms, 2×2×2 k-mesh, 3×3×3 k-mesh for the density and further k-points of its own for the field's response): 2.9 min on 16 vCPUs (Intel Xeon)."]}}